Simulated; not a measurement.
{"formula": "Ca3SiO5", "space_group": "R3m", "property": "shifts of the vibrations at Γ with pressure", "method": {"name": "harmonic modes at Γ, from force constants by perturbation theory in r²SCAN, in cells with 2% less and more volume, with the shape and atoms relaxed", "program": "The DFT code, with our own scripts for the modes and their slopes", "known_error": "In our tests on 14 insulators without moments, half of 62 measured slopes, all under 10 cm⁻¹ per GPa, were met within 0.4, and nine in ten within 1.1."}, "notes": ["A Grüneisen parameter is −d ln ν/d ln V, and a slope is that times the frequency over the bulk modulus, both at zero pressure and 0 K.", "Under 50 cm⁻¹ neither a Grüneisen parameter nor a slope counts as a value, since a small error in the forces can change them much.", "In our tests, two codes' Grüneisen parameters differed by up to 0.15 for lines above 170 cm⁻¹, and mostly by up to 0.4 for those from 90 to 150, and none under 90 was compared. For a line near 90 cm⁻¹ that pressure softens fast, they were −5.9 and −4.4.", "Polar modes are taken at their transverse frequencies.", "Wavevectors q are in the reciprocal axes of the conventional cell.", "The remaining notes are on the crystal's structure and ground state.", "The gap in r²SCAN is typically 20 to 30% too narrow, by our tests."], "caution": "Some of these results are doubtful; see the notes after them.", "structure": {"cell": {"a": 7.028, "c": 25.459}, "sites": [["Ca", "9b", 0.158, 0.842, 0], ["Ca", "9b", 0.1745, 0.8255, 0.5463], ["Ca", "9b", 0.1749, 0.8251, 0.7792], ["Si", "3a", 0, 0, 0.2274], ["Si", "3a", 0, 0, 0.4492], ["Si", "3a", 0, 0, 0.6609], ["O", "3a", 0, 0, 0.0656], ["O", "3a", 0, 0, 0.2909], ["O", "3a", 0, 0, 0.3862], ["O", "3a", 0, 0, 0.5955], ["O", "3a", 0, 0, 0.8141], ["O", "3a", 0, 0, 0.9413], ["O", "9b", 0.1256, 0.8744, 0.6833], ["O", "9b", 0.2061, 0.7939, 0.8747], ["O", "9b", 0.2084, 0.7916, 0.1393]], "relaxed_in": "r²SCAN", "starting_structure": "a calculated one from the Materials Project"}, "values": {"highest_mode_slope_cm-1_per_GPa": 8.0, "highest_mode_gruneisen_parameter": 0.82, "least_gruneisen_parameter_of_modes_from_50_cm-1": -2.3, "modes": [{"frequency_cm-1": 39, "symmetry": "E", "allowed_in": "Raman and infrared", "gruneisen_parameter": null, "slope_cm-1_per_GPa": null, "kinetic_energy_and_motion": "O 71%, Ca 28%; turns SiO₄ groups"}, {"frequency_cm-1": 53, "symmetry": "A2", "allowed_in": "neither Raman nor infrared", "gruneisen_parameter": 3.1, "slope_cm-1_per_GPa": 1.5, "kinetic_energy_and_motion": "O 53%, Ca 47%"}, {"frequency_cm-1": 95, "symmetry": "E", "allowed_in": "Raman and infrared", "gruneisen_parameter": 0.1, "slope_cm-1_per_GPa": 0.1, "kinetic_energy_and_motion": "Ca 55%, O 43%"}, {"frequency_cm-1": 112, "symmetry": "A2", "allowed_in": "neither Raman nor infrared", "gruneisen_parameter": -2.3, "slope_cm-1_per_GPa": -2.4, "kinetic_energy_and_motion": "Ca 52%, O 48%"}, {"frequency_cm-1": 115, "symmetry": "E", "allowed_in": "Raman and infrared", "gruneisen_parameter": 4.6, "slope_cm-1_per_GPa": 4.9, "kinetic_energy_and_motion": "Ca 76%, O 22%"}, {"frequency_cm-1": 119, "symmetry": "E", "allowed_in": "Raman and infrared", "gruneisen_parameter": 2.2, "slope_cm-1_per_GPa": 2.5, "kinetic_energy_and_motion": "Ca 69%, O 30%"}, {"frequency_cm-1": 144, "symmetry": "E", "allowed_in": "Raman and infrared", "gruneisen_parameter": 1.5, "slope_cm-1_per_GPa": 2.0, "kinetic_energy_and_motion": "Ca 69%, O 28%"}, {"frequency_cm-1": 153, "symmetry": "A1", "allowed_in": "Raman and infrared", "gruneisen_parameter": 2.9, "slope_cm-1_per_GPa": 4.1, "kinetic_energy_and_motion": "Ca 50%, O 40%"}, {"frequency_cm-1": 165, "symmetry": "A1", "allowed_in": "Raman and infrared", "gruneisen_parameter": 3.7, "slope_cm-1_per_GPa": 5.8, "kinetic_energy_and_motion": "O 59%, Si 23%, Ca 18%; shifts SiO₄ groups"}, {"frequency_cm-1": 172, "symmetry": "E", "allowed_in": "Raman and infrared", "gruneisen_parameter": 1.69, "slope_cm-1_per_GPa": 2.7, "kinetic_energy_and_motion": "Ca 83%, O 16%"}, {"frequency_cm-1": 181, "symmetry": "E", "allowed_in": "Raman and infrared", "gruneisen_parameter": 3.52, "slope_cm-1_per_GPa": 6.0, "kinetic_energy_and_motion": "O 61%, Ca 28%"}, {"frequency_cm-1": 184, "symmetry": "E", "allowed_in": "Raman and infrared", "gruneisen_parameter": 2.1, "slope_cm-1_per_GPa": 3.6, "kinetic_energy_and_motion": "Ca 53%, O 32%, Si 15%"}, {"frequency_cm-1": 190, "symmetry": "A2", "allowed_in": "neither Raman nor infrared", "gruneisen_parameter": 0.25, "slope_cm-1_per_GPa": 0.4, "kinetic_energy_and_motion": "Ca 75%, O 25%"}, {"frequency_cm-1": 199, "symmetry": "E", "allowed_in": "Raman and infrared", "gruneisen_parameter": 1.05, "slope_cm-1_per_GPa": 2.0, "kinetic_energy_and_motion": "Ca 40%, O 38%, Si 22%"}, {"frequency_cm-1": 211, "symmetry": "E", "allowed_in": "Raman and infrared", "gruneisen_parameter": 2.47, "slope_cm-1_per_GPa": 4.9, "kinetic_energy_and_motion": "Ca 50%, O 50%"}, {"frequency_cm-1": 223, "symmetry": "A1", "allowed_in": "Raman and infrared", "gruneisen_parameter": 2.67, "slope_cm-1_per_GPa": 5.6, "kinetic_energy_and_motion": "Ca 72%, O 24%"}, {"frequency_cm-1": 230, "symmetry": "A2", "allowed_in": "neither Raman nor infrared", "gruneisen_parameter": 2.51, "slope_cm-1_per_GPa": 5.4, "kinetic_energy_and_motion": "O 52%, Ca 48%"}, {"frequency_cm-1": 242, "symmetry": "A1", "allowed_in": "Raman and infrared", "gruneisen_parameter": 1.59, "slope_cm-1_per_GPa": 3.6, "kinetic_energy_and_motion": "O 47%, Ca 38%"}, {"frequency_cm-1": 252, "symmetry": "A1", "allowed_in": "Raman and infrared", "gruneisen_parameter": 0.67, "slope_cm-1_per_GPa": 1.6, "kinetic_energy_and_motion": "Ca 63%, O 22%, Si 15%"}, {"frequency_cm-1": 252, "symmetry": "E", "allowed_in": "Raman and infrared", "gruneisen_parameter": 1.74, "slope_cm-1_per_GPa": 4.1, "kinetic_energy_and_motion": "Ca 54%, O 36%"}, {"frequency_cm-1": 258, "symmetry": "A1", "allowed_in": "Raman and infrared", "gruneisen_parameter": 1.63, "slope_cm-1_per_GPa": 4.0, "kinetic_energy_and_motion": "Ca 65%, O 25%"}, {"frequency_cm-1": 271, "symmetry": "E", "allowed_in": "Raman and infrared", "gruneisen_parameter": 1.4, "slope_cm-1_per_GPa": 3.5, "kinetic_energy_and_motion": "Ca 84%, O 15%"}, {"frequency_cm-1": 272, "symmetry": "A1", "allowed_in": "Raman and infrared", "gruneisen_parameter": 1.06, "slope_cm-1_per_GPa": 2.7, "kinetic_energy_and_motion": "O 56%, Ca 41%"}, {"frequency_cm-1": 289, "symmetry": "A2", "allowed_in": "neither Raman nor infrared", "gruneisen_parameter": 2.09, "slope_cm-1_per_GPa": 5.7, "kinetic_energy_and_motion": "Ca 50%, O 50%"}, {"frequency_cm-1": 294, "symmetry": "A1", "allowed_in": "Raman and infrared", "gruneisen_parameter": 1.58, "slope_cm-1_per_GPa": 4.3, "kinetic_energy_and_motion": "Ca 72%, O 25%"}, {"frequency_cm-1": 303, "symmetry": "E", "allowed_in": "Raman and infrared", "gruneisen_parameter": 1.5, "slope_cm-1_per_GPa": 4.3, "kinetic_energy_and_motion": "O 81%"}, {"frequency_cm-1": 316, "symmetry": "E", "allowed_in": "Raman and infrared", "gruneisen_parameter": 1.53, "slope_cm-1_per_GPa": 4.5, "kinetic_energy_and_motion": "Ca 50%, O 48%"}, {"frequency_cm-1": 340, "symmetry": "E", "allowed_in": "Raman and infrared", "gruneisen_parameter": 1.77, "slope_cm-1_per_GPa": 5.6, "kinetic_energy_and_motion": "Ca 51%, O 45%"}, {"frequency_cm-1": 341, "symmetry": "A1", "allowed_in": "Raman and infrared", "gruneisen_parameter": 1.32, "slope_cm-1_per_GPa": 4.2, "kinetic_energy_and_motion": "Ca 56%, O 44%"}, {"frequency_cm-1": 356, "symmetry": "E", "allowed_in": "Raman and infrared", "gruneisen_parameter": 0.97, "slope_cm-1_per_GPa": 3.2, "kinetic_energy_and_motion": "O 96%; bends SiO₄ groups"}, {"frequency_cm-1": 359, "symmetry": "A2", "allowed_in": "neither Raman nor infrared", "gruneisen_parameter": 2.25, "slope_cm-1_per_GPa": 7.6, "kinetic_energy_and_motion": "O 72%, Ca 28%; turns SiO₄ groups"}, {"frequency_cm-1": 372, "symmetry": "A1", "allowed_in": "Raman and infrared", "gruneisen_parameter": 1.02, "slope_cm-1_per_GPa": 3.5, "kinetic_energy_and_motion": "O 74%, Ca 24%"}, {"frequency_cm-1": 373, "symmetry": "E", "allowed_in": "Raman and infrared", "gruneisen_parameter": 1.72, "slope_cm-1_per_GPa": 6.0, "kinetic_energy_and_motion": "O 83%, Ca 16%"}, {"frequency_cm-1": 396, "symmetry": "E", "allowed_in": "Raman and infrared", "gruneisen_parameter": 0.92, "slope_cm-1_per_GPa": 3.4, "kinetic_energy_and_motion": "O 95%; bends SiO₄ groups"}, {"frequency_cm-1": 434, "symmetry": "E", "allowed_in": "Raman and infrared", "gruneisen_parameter": 1.01, "slope_cm-1_per_GPa": 4.1, "kinetic_energy_and_motion": "O 95%"}, {"frequency_cm-1": 439, "symmetry": "E", "allowed_in": "Raman and infrared", "gruneisen_parameter": 0.98, "slope_cm-1_per_GPa": 4.0, "kinetic_energy_and_motion": "O 91%; bends SiO₄ groups"}, {"frequency_cm-1": 441, "symmetry": "A1", "allowed_in": "Raman and infrared", "gruneisen_parameter": 1.07, "slope_cm-1_per_GPa": 4.4, "kinetic_energy_and_motion": "O 64%, Ca 35%"}, {"frequency_cm-1": 505, "symmetry": "A1", "allowed_in": "Raman and infrared", "gruneisen_parameter": 0.35, "slope_cm-1_per_GPa": 1.6, "kinetic_energy_and_motion": "O 68%, Si 28%; bends SiO₄ groups"}, {"frequency_cm-1": 512, "symmetry": "E", "allowed_in": "Raman and infrared", "gruneisen_parameter": 0.37, "slope_cm-1_per_GPa": 1.8, "kinetic_energy_and_motion": "O 71%, Si 27%; bends SiO₄ groups"}, {"frequency_cm-1": 527, "symmetry": "E", "allowed_in": "Raman and infrared", "gruneisen_parameter": 0.39, "slope_cm-1_per_GPa": 1.9, "kinetic_energy_and_motion": "O 73%, Si 22%; bends SiO₄ groups"}, {"frequency_cm-1": 531, "symmetry": "A1", "allowed_in": "Raman and infrared", "gruneisen_parameter": 0.48, "slope_cm-1_per_GPa": 2.4, "kinetic_energy_and_motion": "O 70%, Si 27%; bends SiO₄ groups"}, {"frequency_cm-1": 541, "symmetry": "A1", "allowed_in": "Raman and infrared", "gruneisen_parameter": 0.46, "slope_cm-1_per_GPa": 2.4, "kinetic_energy_and_motion": "O 76%, Si 18%; bends SiO₄ groups"}, {"frequency_cm-1": 547, "symmetry": "E", "allowed_in": "Raman and infrared", "gruneisen_parameter": 0.47, "slope_cm-1_per_GPa": 2.4, "kinetic_energy_and_motion": "O 74%, Si 23%; bends SiO₄ groups"}, {"frequency_cm-1": 810, "symmetry": "A1", "allowed_in": "Raman and infrared", "gruneisen_parameter": 0.73, "slope_cm-1_per_GPa": 5.6, "kinetic_energy_and_motion": "O 82%, Si 18%; stretches Si–O"}, {"frequency_cm-1": 859, "symmetry": "A1", "allowed_in": "Raman and infrared", "gruneisen_parameter": 0.53, "slope_cm-1_per_GPa": 4.3, "kinetic_energy_and_motion": "O 99%; stretches Si–O symmetrically"}, {"frequency_cm-1": 885, "symmetry": "A1", "allowed_in": "Raman and infrared", "gruneisen_parameter": 0.75, "slope_cm-1_per_GPa": 6.2, "kinetic_energy_and_motion": "O 98%; stretches Si–O symmetrically"}, {"frequency_cm-1": 893, "symmetry": "A1", "allowed_in": "Raman and infrared", "gruneisen_parameter": 0.76, "slope_cm-1_per_GPa": 6.4, "kinetic_energy_and_motion": "O 74%, Si 26%; stretches Si–O"}, {"frequency_cm-1": 915, "symmetry": "E", "allowed_in": "Raman and infrared", "gruneisen_parameter": 0.63, "slope_cm-1_per_GPa": 5.4, "kinetic_energy_and_motion": "O 58%, Si 42%; stretches Si–O antisymmetrically"}, {"frequency_cm-1": 919, "symmetry": "E", "allowed_in": "Raman and infrared", "gruneisen_parameter": 0.75, "slope_cm-1_per_GPa": 6.5, "kinetic_energy_and_motion": "O 58%, Si 42%; stretches Si–O antisymmetrically"}, {"frequency_cm-1": 941, "symmetry": "E", "allowed_in": "Raman and infrared", "gruneisen_parameter": 0.81, "slope_cm-1_per_GPa": 7.2, "kinetic_energy_and_motion": "O 58%, Si 42%; stretches Si–O antisymmetrically"}, {"frequency_cm-1": 946, "symmetry": "A1", "allowed_in": "Raman and infrared", "gruneisen_parameter": 0.78, "slope_cm-1_per_GPa": 6.9, "kinetic_energy_and_motion": "O 56%, Si 44%; stretches Si–O antisymmetrically"}, {"frequency_cm-1": 1037, "symmetry": "A1", "allowed_in": "Raman and infrared", "gruneisen_parameter": 0.82, "slope_cm-1_per_GPa": 8.0, "kinetic_energy_and_motion": "O 62%, Si 37%; stretches Si–O antisymmetrically"}], "bulk_modulus_GPa": 107, "percent_change_of_axes_for_1_percent_of_volume": {"a": 0.28, "c": 0.43}}, "ground_state": {"method": "r²SCAN", "program": "dft", "energy_above_hull_meV_per_atom": 60, "magnetic_order": "none"}, "notes_on_the_results": {"notes": ["Its harmonic spectrum, by frozen waves, has a mode of 40i cm⁻¹ at q = (0, 1/2, 1), so the crystal may distort at 0 K, and all of this is for the undistorted structure.", "The remaining notes are on the crystal's structure and ground state.", "Another structure of this formula, one from the Materials Project in space group P-1, lies 44 meV per atom below the crystal."]}, "run_times": {"this_property": ["r²SCAN relaxation in a fixed cell, 5 runs (27 atoms, 128 k-points): from 15 s (2 steps) to 28 s (4 steps) on 16 vCPUs (AMD EPYC), summing to 1.9 min.", "r²SCAN DFPT Γ-point phonons with their ground state, 3 runs (27 atoms, 36 k-points): 46 to 62 s each on 16 vCPUs (AMD EPYC), summing to 2.7 min.", "Together these used 73 vCPU-minutes."]}}